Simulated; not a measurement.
{"formula": "Pr5Rh4Sn10", "space_group": "P4/mbm", "property": "electric field gradients and quadrupole couplings", "method": {"name": "r²SCAN", "program": "our DFT code", "known_error": "In our tests on 74 crystals, 83 quadrupole couplings of various elements lay typically 10% from the measured ones, and within 25% four times in five, though small ones can be far off."}, "notes": ["The gradients are for atoms at rest. Vzz is the tensor's principal value of largest size. A site's number counts its element's sites in the structure's order.", "Spin–orbit coupling is left out, which can move the gradients at and beside Sn. In our tests it moved some heavy elements' by next to nothing, and Bi's in Bi₂Se₃ by over half.", "In our tests on five metals of lanthanides with 4f in the core, each relaxed in both codes, our DFT code's and VASP's gradients at atoms other than the lanthanide and Pt differed by up to a quarter, and small ones and their asymmetries by more.", "The remaining notes are on the crystal's structure and ground state.", "Pr is calculated as trivalent, with its 4f electrons held in the core, so their moment and levels are left out. Its PAW file is pslibrary's, regenerated with an added f projector that was set by agreement with VASP.", "The ground state's values with spin–orbit coupling are our DFT code's without it, plus the changes that VASP finds in r²SCAN, since our DFT code can't add it with our PAW files that hold 4f electrons in the core."], "caution": "Some of these results are doubtful; see the notes after them.", "structure": {"cell": {"a": 14.153, "c": 4.649}, "sites": [["Pr", "2a", 0, 0, 0], ["Pr", "4h", 0.1098, 0.6098, 0.5], ["Pr", "4h", 0.322, 0.822, 0.5], ["Rh", "8i", 0.0282, 0.2447, 0], ["Sn", "4g", 0.4295, 0.9295, 0], ["Sn", "8i", 0.1535, 0.8012, 0], ["Sn", "8j", 0.0018, 0.1648, 0.5]], "relaxed_in": "r²SCAN", "starting_structure": "a calculated one from the Materials Project"}, "values": {"sites": {"Pr1": {"Vzz_1e21_V_per_m2": null}, "Pr2": {"Vzz_1e21_V_per_m2": null}, "Pr3": {"Vzz_1e21_V_per_m2": null}, "Rh": {"Vzz_1e21_V_per_m2": -3.19, "asymmetry": 0.8, "Vzz_axis": "at right angles to c (towards a neighbouring Sn)"}, "Sn1": {"Vzz_1e21_V_per_m2": 8.82, "asymmetry": 0.96}, "Sn2": {"Vzz_1e21_V_per_m2": -17.4, "asymmetry": 0.37}, "Sn3": {"Vzz_1e21_V_per_m2": 26.8, "asymmetry": 0.22}}}, "ground_state": {"method": "r²SCAN", "program": "our DFT code", "energy_above_hull_meV_per_atom": 0, "magnetic_order_without_4f_moments": "none"}, "notes_on_the_results": {"notes": ["In 10²¹ V/m², Vzz comes out as +4.42 (asymmetry 0.00) at Pr1, +2.77 (asymmetry 0.98) at Pr2 and +5.43 (asymmetry 0.09) at Pr3. That isn't given as a value, since the 4f electrons are frozen as a round shell, which leaves out their own gradient.", "By Löwdin's projections, Rh's d orbitals hold 8.48 electrons, and dxy + dx²−y² − (dxz + dyz)/2 − dz² is −0.07, with z along the axis of Vzz. These counts move charge from anions to cations, so they compare only between sites with like neighbours, and to about 0.03 electron. A positive imbalance makes Vzz more positive, but uneven p orbitals, which aren't counted, often outweigh it.", "At Sn1, Sn2 and Sn3, a coarser mesh of k-points may change the gradient by up to a quarter, or by 0.04 × 10²¹ V/m² where it is small.", "Where the asymmetry is near 1, Vzz's sign and axis say little."]}, "run_times": {"this_property": ["Our DFT code, r²SCAN single point with electric field gradients, 2 runs (38 atoms): 51 s (108 k-points) and 59 s (81 k-points) on 16 vCPUs (Intel Xeon).", "Our DFT code, r²SCAN single point (38 atoms, 108 k-points): 74 s on 16 vCPUs (Intel Xeon).", "Together these used 49 vCPU-minutes."]}}